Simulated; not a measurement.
{"formula": "K3NbF8", "space_group": "P6_3mc", "property": "electric field gradients and quadrupole couplings", "method": {"name": "r²SCAN", "program": "dft", "known_error": "In our tests on 74 crystals, 83 quadrupole couplings of various elements lay typically 10% from the measured ones, and within 25% four times in five, though small ones can be far off."}, "notes": ["The gradients are for atoms at rest. Vzz is the tensor's principal value of largest size. A coupling is the size of eQVzz/h, for the isotope's tabulated quadrupole moment Q (Stone, IAEA, INDC(NDS)-0833, 2021). A site's number counts its element's sites in the structure's order.", "The remaining notes are on the crystal's structure and ground state.", "The gap of a halide in r²SCAN is typically 25 to 35% too narrow, by our tests."], "values": {"sites": {"K": {"Vzz_1e21_V_per_m2": -1.52, "asymmetry": 0.07, "isotope": "39K", "quadrupole_coupling_size_MHz": 2.22, "highest_NQR_line_MHz": 1.11}, "Nb": {"Vzz_1e21_V_per_m2": -5.12, "asymmetry": 0.0, "Vzz_axis": "along c (towards a neighbouring F)", "isotope": "93Nb", "quadrupole_coupling_size_MHz": 39.6, "highest_NQR_line_MHz": 6.61}, "F1": {"Vzz_1e21_V_per_m2": -1.38, "asymmetry": 0.0}, "F2": {"Vzz_1e21_V_per_m2": 9.12, "asymmetry": 0.0}, "F3": {"Vzz_1e21_V_per_m2": 7.71, "asymmetry": 0.6}, "F4": {"Vzz_1e21_V_per_m2": 7.83, "asymmetry": 0.14}}}, "structure": {"cell": {"a": 8.221, "c": 6.243}, "sites": [["K", "6c", 0.1543, 0.8457, 0], ["Nb", "2b", "1/3", "2/3", 0.4957], ["F", "2a", 0, 0, 0.2579], ["F", "2b", "1/3", "2/3", 0.8098], ["F", "6c", 0.2006, 0.7994, 0.5729], ["F", "6c", 0.438, 0.562, 0.2888]], "relaxed_in": "r²SCAN", "starting_structure": "a guess, made by putting other elements into another crystal's structure, and relaxing or resizing it with learned potentials"}, "ground_state": {"method": "r²SCAN", "program": "dft", "energy_above_hull_meV_per_atom": 0, "magnetic_order": "none"}, "notes_on_the_results": {"notes": ["By Löwdin's projections, Nb's d orbitals hold 2.64 electrons, and dxy + dx²−y² − (dxz + dyz)/2 − dz² is −0.03, with z along the axis of Vzz. These counts move charge from anions to cations, so they compare only between sites with like neighbours, and to about 0.03 electron. A positive imbalance makes Vzz more positive, but uneven p orbitals, which aren't counted, often outweigh it."]}, "run_times": {"this_property": ["r²SCAN single point with electric field gradients (24 atoms, 150 k-points): 47 s on 4 vCPUs (Intel Xeon).", "r²SCAN single point (24 atoms, 150 k-points): 52 s on 4 vCPUs (Intel Xeon).", "Together these used 6.6 vCPU-minutes."]}}